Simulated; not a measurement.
{"formula": "Y2Ru3Ir", "space_group": "R-3m", "property": "Mössbauer parameters", "of": {"nucleus": "193Ir"}, "method": {"name": "r²SCAN", "program": "dft", "known_error": "These runs use the DFT code's usual PAW data, as the ground state did."}, "notes": ["The hyperfine field rests on the calculated magnetic order, leaves out its orbital and dipolar parts, which can be as large, and isn't given as a value. It has hardly been tested at this nucleus, and may be several times off.", "Spin–orbit coupling is left out, which can move the gradients at and beside Ir. In our tests it moved some heavy elements' by next to nothing, and Bi's in Bi₂Se₃ by over half.", "The gradients are those of the magnetic state, whose order, uneven filling of the orbitals or slight distortion can give a site a gradient or an asymmetry that the structure's symmetry forbids."], "caution": "The crystal's structure or ground state is in some doubt; see the notes after the results.", "structure": {"cell": {"a": 5.242, "c": 13.384}, "sites": [["Y", "6c", 0, 0, 0.3768], ["Ru", "9d", 0.5, 0, 0.5], ["Ir", "3a", 0, 0, 0]], "relaxed_in": "r²SCAN", "starting_structure": "a calculated one from the Alexandria database"}, "values": {"sites": {"Ir": {"isomer_shift_mm_per_s": 1.54, "quadrupole_splitting_mm_per_s": -2.61, "Vzz_1e21_V_per_m2": -16.9, "asymmetry": 0, "Vzz_axis": "along c", "contact_hyperfine_field_T": null}}}, "ground_state": {"method": "r²SCAN", "program": "dft", "energy_above_hull_meV_per_atom": 22, "magnetic_order": "antiferromagnetic", "kind_of_order_is_decided_in_this_method": false}, "notes_on_the_results": {"notes": ["The parameters are for atoms at rest. Velocities are for the γ ray of 73 keV. The splitting has the sign of eQVzz, for the ground level's tabulated quadrupole moment Q of +751 mb (Stone, IAEA, INDC(NDS)-0833, 2021).", "At Ir the calculation gives a contact hyperfine field of zero.", "By Löwdin's projections in the DFT code, Ir's d orbitals hold 7.98 electrons, and dxy + dx²−y² − (dxz + dyz)/2 − dz² is +0.24, with z along the axis of Vzz. These counts move charge from anions to cations, so they compare only between sites with like neighbours, and to about 0.03 electron. A positive imbalance makes Vzz more positive, but uneven p orbitals, which aren't counted, often outweigh it.", "The isomer shift is against Ir metal, from the density at the nucleus by a straight line that is fitted to the measured shifts of 7 sites. So few sites make the known error itself unsure, and five of them are complex ions, which we calculated in salts of our own choice.", "The remaining notes are on the crystal's structure and ground state.", "The crystal lies 22 meV per atom above another structure of this formula, one built by analogy with a form of Y₂IrAl₃, in space group P6_3/mmc.", "The magnetic order is undecided, since the lowest states are too close to rank with confidence. Only some starts reach its moments, and DFT often gives such a metal moments that the real one lacks, so this one's may not be real."]}, "run_times": {"this_property": ["r²SCAN single point with electric field gradients (12 atoms, 864 k-points, spin-polarised): 52 s on 16 vCPUs (Intel Xeon).", "r²SCAN single point with electric field gradients on a coarser k-mesh as a check (12 atoms, 500 k-points, spin-polarised): 3.1 min on 4 vCPUs (Intel Xeon).", "r²SCAN single point (12 atoms, 512 k-points, spin-polarised): 26 s on 16 vCPUs (AMD EPYC).", "Together these used 33 vCPU-minutes."]}}